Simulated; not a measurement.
{"formula": "CuMn3Fe8O16", "space_group": "R3m", "property": "band gap", "method": {"name": "HSE06, without phonons or spin–orbit coupling", "program": "dft", "known_error": "In our tests on 44 magnetic insulators of 3d metals, HSE06 missed the measured gap, mostly an edge of absorption, by 0.7 eV on average, and was usually too wide."}, "notes": ["Whether the gap is direct is left open, since the calculated cell is nearly 2 copies of a smaller one, whose bands it folds together.", "HSE06 can hold up moments and open a false gap in a compound that is really a metal, as many with one d electron or a mixed valence are.", "The remaining notes are on the crystal's structure and ground state.", "r²SCAN binds monovalent Cu in oxides too weakly against divalent Cu and the metal, by about 0.1 eV for each Cu atom in our test against measurement. So it makes Cu₂O unstable against CuO and Cu, though the real one is stable.", "r²SCAN+U can choose the wrong magnetic order, or give one to a crystal that really has none."], "caution": "Some of these results are doubtful; see the notes after them.", "values": {"band_gap_eV": 1.52, "gap_type": null, "least_direct_gap_eV": null, "sizes_of_the_largest_moments_within_atomic_spheres_μB": {"Fe": 4.04, "Mn": 3.96, "Cu": 0.75, "O": 0.29}}, "structure": {"cell": {"a": 6.008, "c": 29.526}, "sites": [["Cu", "3a", 0, 0, 0.0005], ["Mn", "3a", 0, 0, 0.125], ["Mn", "3a", 0, 0, 0.4997], ["Mn", "3a", 0, 0, 0.6254], ["Fe", "3a", 0, 0, 0.3124], ["Fe", "3a", 0, 0, 0.8128], ["Fe", "9b", 0.1663, 0.8337, 0.8963], ["Fe", "9b", 0.1672, 0.8328, 0.3956], ["O", "3a", 0, 0, 0.1933], ["O", "3a", 0, 0, 0.4315], ["O", "3a", 0, 0, 0.6932], ["O", "3a", 0, 0, 0.9325], ["O", "9b", 0.1517, 0.8483, 0.2692], ["O", "9b", 0.1516, 0.8484, 0.7689], ["O", "9b", 0.1795, 0.8205, 0.0222], ["O", "9b", 0.1814, 0.8186, 0.5229]], "relaxed_in": "r²SCAN+U (U = 1.7 eV on Mn and 2.5 eV on Fe)", "starting_structure": "a calculated one from the Materials Project"}, "ground_state": {"method": "r²SCAN+U", "program": "dft", "energy_above_hull_meV_per_atom": 31, "band_gap_eV": 0.0, "magnetic_order": "ferrimagnetic"}, "notes_on_the_results": {"notes": ["Those differ slightly, which adds to the error of any difference between the runs, and can by itself fail a check.", "HSE06's state is the lower of two that were found with the d or f orbitals filled differently, by 24 meV per atom.", "The structure was relaxed as a metal's, since r²SCAN+U leaves it no gap.", "The remaining notes are on the crystal's structure and ground state.", "The ground state's Fermi level lies about 0.2 eV below a gap of about 0.8 eV, with 1 hole between them for every 28 atoms.", "The crystal comes out as a metal with its U, which suits insulators: a U favours moments, and an order of charges or orbitals that would open a gap can be missed."]}, "run_times": {"this_property": ["HSE06 single point with band energies (28 atoms, 49 k-points, bands at 6 k-points, spin-polarised): 13 min on 16 vCPUs (AMD EPYC).", "PBEsol+U single point (28 atoms, 16 k-points, spin-polarised): 29 s on 4 vCPUs (AMD EPYC).", "PBEsol+U search for the lowest filling of the orbitals (28 atoms, 16 k-points, spin-polarised, light settings): 3.8 min on 16 vCPUs (AMD EPYC).", "PBEsol+U single point, 3 runs (28 atoms, 16 k-points, spin-polarised): 28 to 42 s each on 4 vCPUs (AMD EPYC), summing to 99 s.", "HSE06 single point with band energies, 2 runs (28 atoms, 49 k-points, spin-polarised): 8.6 min (bands at 6 k-points) and 9.1 min (bands at 9 k-points) on 16 vCPUs (AMD EPYC).", "Together these used 9.4 vCPU-hours."]}}